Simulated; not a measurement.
{"material": "amorphous Nd₂Ti₂O₇ on monolayer WSe₂", "family": "amorphous insulators on monolayer channels", "design": {"channel": "WSe2", "host": "Ti", "guest": "Nd", "share": 0.5, "nitrogen": 0}, "what": "one periodic stack of amorphous Nd₂Ti₂O₇ and monolayer WSe₂, with two interfaces", "formula": "Nd22Ti22W12H8O81Se24", "method": "A stack is periodic, with one perfect trigonal prismatic sheet of 12 formula units between the two faces of a film of the insulator. The film was melted and quenched alone by the learned potential PET-MAD, with every mass set to 25 u, and four hydrogens on each face, which extra anions balance (two H₂O in an oxide). Restraints kept it within 21 Å, the anions apart, and each hydrogen on an anion near its face. That potential, with D3's dispersion, laid the sheet on the film and set the stack's height. Then r²SCAN+rVV10 relaxed its atoms for up to about eight steps at Γ, and r²SCAN at one other k-point lined up the sheet and the film's middle by the potentials at their atoms. The insulator's edges are medians over 6 cells of the glass alone, which PET-MAD quenched and r²SCAN relaxed. They are from PBE0 with 1/ε∞ of exact exchange, in one snapshot of PET-MAD's zero-point and 300 K vibrations. The sheet is cut from the 2H crystal, as r²SCAN+rVV10 relaxes that. Its edges are the free sheet's in HSE06, each moved as spin–orbit coupling moves r²SCAN's. The code is our DFT code, but for the crystal, the spin–orbit shifts and the glass's ε∞, which are VASP's.", "check_against_measurements": {"summary": "This method failed its check, against 20 barriers for holes by photoemission on MoS₂ and WS₂ of one or more layers. A change of insulator was 1.31 eV off (root mean square), where 0.5 was allowed and predicting no change gives 1.28. The values were 1.0 eV off, and the worst, one each of TiO₂ and ZnO, 2.5 eV. Three changes of channel on silica were 0.95 eV off, against 0.57. Six conduction edges by internal photoemission were from 0.4 eV too low to 1.4 eV too high. These figures are from before hydrogen was tethered to the anions in the melt. The channel's gap, which the barrier for electrons subtracts, is unchecked, as are the density, the permittivity and the bonds.", "properties": {}}, "known_limit": "Where our DFT code holds a lanthanide's 4f shell in the core, it uses pslibrary's PAW files with an added f projector. That projector was set by agreement with VASP, so a repeat in VASP isn't wholly independent.", "caveats": ["The barriers rest on the dipoles of the film's faces, which the potential and the assumed amount of hydrogen set, and the standard errors leave that out. The potential feels no long-range field, and nothing keeps a film unpolarised. So a stack's barriers are for the film's middle, between faces whose own can differ by 2 eV. An insulator that is grown on a sheet may meet it quite differently, and its screening of the sheet's gap isn't included.", "A stack has a gap if r²SCAN gives it over 0.3 eV at its one k-point. The others are averaged in, and the mean is unsound if they are the majority.", "The learned potential treated Nd as La. DFT has Nd with its 4f shell in the core, so the edges leave out any 4f levels.", "By our own rule, a cell is partly crystallised if its cations' strongest Bragg peak is over half a perfect crystal's. Glassy ones have 0.15 to 0.4 of it, and some lie between.", "The hybrid's gaps of these glasses can miss those of real films by about 2 eV either way. Silica's is 9.9 eV against a measured 8.9 (Afanas'ev and Stesmans, 2000).", "The quick quench leaves defects in some films, such as molecules of water, or silicon with under four anions."], "this_stack": {"electron_barrier_ev": 1.719, "hole_barrier_ev": 1.719, "r2scan_gap_at_one_k_point_ev": 2.233}, "mean_of_all_stacks": {"electron_barrier_ev": 1.732, "hole_barrier_ev": 1.704, "percent_with_a_gap": 100.0}, "partly_crystallised": false, "strongest_bragg_peak_of_the_cations": 0.304, "closest_pair_across_without_hydrogen": {"atoms": "Se–O", "angstrom": 2.97}, "hydrogens_on_no_anion": 0, "oxygens_with_two_or_more_hydrogens": 0, "quench_ps": 15.0, "structure_from_learned_potential": {"lattice_angstrom": [[11.424, 0.0, 0.0], [-5.712, 9.894, 0.0], [0.0, 0.0, 23.718]], "sites_fractional": [["W", 0.1234, 0.6536, 0.0789], ["Se", 0.7903, 0.3205, 0.0112], ["Se", 0.7896, 0.3209, 0.1488], ["W", 0.2879, 0.9849, 0.0795], ["Se", 0.9569, 0.6537, 0.0083], ["Se", 0.9544, 0.6532, 0.1472], ["W", 0.1232, 0.1541, 0.079], ["Se", 0.7896, 0.8207, 0.008], ["Se", 0.7889, 0.8193, 0.1481], ["W", 0.2896, 0.4871, 0.0794], ["Se", 0.9577, 0.155, 0.0093], ["Se", 0.9563, 0.1527, 0.1492], ["W", 0.456, 0.8195, 0.0789], ["Se", 0.1235, 0.4871, 0.0091], ["Se", 0.1234, 0.4882, 0.1498], ["W", 0.4546, 0.3201, 0.079], ["Se", 0.1243, 0.988, 0.0088], ["Se", 0.1211, 0.9861, 0.1491], ["W", 0.6216, 0.6531, 0.078], ["Se", 0.2896, 0.3206, 0.0087], ["Se", 0.2886, 0.3198, 0.1496], ["W", 0.7903, 0.9874, 0.0786], ["Se", 0.4547, 0.6527, 0.0088], ["Se", 0.4571, 0.6538, 0.1492], ["W", 0.6221, 0.152, 0.0794], ["Se", 0.2896, 0.8202, 0.0088], ["Se", 0.2897, 0.8187, 0.1492], ["W", 0.7883, 0.4878, 0.0785], ["Se", 0.4538, 0.1514, 0.0105], ["Se", 0.4553, 0.1529, 0.1485], ["W", 0.9562, 0.8207, 0.078], ["Se", 0.6211, 0.485, 0.0081], ["Se", 0.6213, 0.4874, 0.1482], ["W", 0.9583, 0.3205, 0.0801], ["Se", 0.6231, 0.9872, 0.0085], ["Se", 0.6235, 0.9858, 0.1489], ["O", 0.6299, 0.0, 0.7184], ["Nd", 0.2808, 0.1738, 0.3004], ["Nd", 0.6487, 0.6851, 0.4803], ["Ti", 0.4228, 0.0818, 0.4347], ["O", 0.9669, 0.3651, 0.6007], ["Ti", 0.0977, 0.4343, 0.3665], ["O", 0.8649, 0.0819, 0.8795], ["O", 0.3479, 0.9201, 0.836], ["O", 0.2706, 0.9671, 0.2737], ["O", 0.3501, 0.9437, 0.4879], ["Ti", 0.5685, 0.3729, 0.4434], ["O", 0.807, 0.4707, 0.8629], ["O", 0.1207, 0.0229, 0.4694], ["O", 0.7236, 0.0527, 0.3795], ["O", 0.1454, 0.1605, 0.8804], ["O", 0.1117, 0.8106, 0.4058], ["O", 0.2604, 0.7119, 0.5556], ["O", 0.999, 0.5717, 0.7652], ["Ti", 0.4732, 0.1015, 0.8392], ["O", 0.5405, 0.3932, 0.6005], ["O", 0.6579, 0.4292, 0.3675], ["O", 0.6063, 0.2009, 0.5655], ["Ti", 0.9178, 0.6044, 0.294], ["O", 0.9912, 0.6243, 0.5282], ["Ti", 0.9168, 0.1002, 0.3186], ["O", 0.155, 0.0455, 0.7055], ["Nd", 0.8008, 0.4334, 0.571], ["O", 0.7653, 0.4957, 0.256], ["O", 0.6034, 0.219, 0.431], ["Nd", 0.2417, 0.2673, 0.4611], ["O", 0.2994, 0.9111, 0.7242], ["Ti", 0.4116, 0.8015, 0.4934], ["Nd", 0.563, 0.4112, 0.852], ["O", 0.8884, 0.7181, 0.3374], ["O", 0.5843, 0.9315, 0.4725], ["O", 0.7949, 0.9205, 0.2827], ["Nd", 0.1605, 0.5402, 0.8333], ["O", 0.3367, 0.1553, 0.3927], ["O", 0.8079, 0.1552, 0.2692], ["O", 0.2677, 0.3937, 0.6698], ["O", 0.5857, 0.6174, 0.8859], ["Ti", 0.0264, 0.1937, 0.8429], ["O", 0.914, 0.7718, 0.8525], ["O", 0.3268, 0.5827, 0.7629], ["O", 0.7382, 0.2593, 0.6867], ["O", 0.9718, 0.0268, 0.7909], ["Nd", 0.1202, 0.2035, 0.5971], ["O", 0.0337, 0.228, 0.5037], ["O", 0.8229, 0.8712, 0.6815], ["Nd", 0.1065, 0.4727, 0.5245], ["O", 0.4401, 0.3936, 0.7682], ["O", 0.2216, 0.3808, 0.3834], ["Nd", 0.2604, 0.7861, 0.3411], ["O", 0.1028, 0.5299, 0.4275], ["Nd", 0.7742, 0.8508, 0.8652], ["O", 0.4689, 0.6921, 0.526], ["O", 0.1403, 0.3255, 0.7829], ["Nd", 0.8093, 0.1415, 0.482], ["O", 0.545, 0.2505, 0.2812], ["O", 0.3604, 0.9419, 0.6103], ["O", 0.6395, 0.6332, 0.3], ["O", 0.7601, 0.0024, 0.5753], ["O", 0.3779, 0.7332, 0.4237], ["Ti", 0.6961, 0.1612, 0.7561], ["O", 0.5684, 0.2149, 0.8968], ["Ti", 0.8144, 0.8864, 0.6015], ["O", 0.9475, 0.2569, 0.3618], ["O", 0.6481, 0.7781, 0.3896], ["Ti", 0.0183, 0.9009, 0.4182], ["Ti", 0.5635, 0.899, 0.387], ["O", 0.2658, 0.1105, 0.5873], ["O", 0.9523, 0.7726, 0.7405], ["O", 0.083, 0.6929, 0.8608], ["Nd", 0.4211, 0.578, 0.3453], ["Nd", 0.6032, 0.3819, 0.7019], ["Nd", 0.7247, 0.2463, 0.3411], ["O", 0.6095, 0.6002, 0.6868], ["O", 0.4504, 0.1655, 0.6625], ["O", 0.4353, 0.2418, 0.4952], ["Nd", 0.9871, 0.3708, 0.6954], ["O", 0.427, 0.3993, 0.2926], ["Ti", 0.3033, 0.418, 0.7446], ["Ti", 0.7381, 0.7114, 0.7326], ["O", 0.0324, 0.3429, 0.8798], ["Ti", 0.0087, 0.675, 0.6927], ["O", 0.1192, 0.8164, 0.6404], ["Ti", 0.6085, 0.4568, 0.2977], ["O", 0.4809, 0.4693, 0.4327], ["O", 0.9351, 0.9709, 0.3708], ["O", 0.864, 0.2489, 0.7857], ["O", 0.3405, 0.148, 0.8322], ["O", 0.2138, 0.5629, 0.3174], ["O", 0.5876, 0.238, 0.7809], ["Ti", 0.8948, 0.6145, 0.8175], ["Ti", 0.4569, 0.2204, 0.5773], ["Nd", 0.4614, 0.8252, 0.7707], ["O", 0.4539, 0.9893, 0.379], ["O", 0.0718, 0.1586, 0.2859], ["Nd", 0.1582, 0.9327, 0.8064], ["Ti", 0.9818, 0.0158, 0.7158], ["Nd", 0.5985, 0.0356, 0.627], ["O", 0.2789, 0.4017, 0.5488], ["O", 0.6159, 0.051, 0.8253], ["O", 0.8669, 0.3604, 0.4879], ["Ti", 0.2738, 0.7556, 0.6309], ["O", 0.4785, 0.8085, 0.3222], ["O", 0.1343, 0.6108, 0.671], ["Nd", 0.4523, 0.5674, 0.6096], ["Nd", 0.9208, 0.5793, 0.4363], ["O", 0.3871, 0.7002, 0.8655], ["Nd", 0.1339, 0.8707, 0.5405], ["O", 0.4271, 0.7625, 0.655], ["O", 0.7042, 0.7191, 0.5754], ["O", 0.7001, 0.4933, 0.4866], ["O", 0.9843, 0.9547, 0.5809], ["O", 0.8845, 0.7732, 0.4597], ["O", 0.7272, 0.5621, 0.7782], ["O", 0.8555, 0.5502, 0.6626], ["Ti", 0.7732, 0.7996, 0.3324], ["Nd", 0.7881, 0.2421, 0.8842], ["O", 0.0868, 0.7132, 0.2617], ["O", 0.9352, 0.4878, 0.3396], ["Ti", 0.2829, 0.0078, 0.6677], ["O", 0.9815, 0.1526, 0.6806], ["O", 0.6664, 0.7823, 0.779], ["H", 0.1249, 0.8093, 0.2523], ["H", 0.5514, 0.2337, 0.2416], ["H", 0.7505, 0.0786, 0.2458], ["H", 0.3314, 0.975, 0.2437], ["H", 0.5068, 0.6293, 0.883], ["H", 0.0667, 0.7127, 0.8986], ["H", 0.3884, 0.7647, 0.8921], ["H", 0.2322, 0.1737, 0.8642]]}, "structure_after_r2scan": {"lattice_angstrom": [[11.424, 0.0, 0.0], [-5.712, 9.894, 0.0], [0.0, 0.0, 23.718]], "sites_fractional": [["W", 0.1108, 0.6426, 0.0773], ["Se", 0.7787, 0.3093, 0.0079], ["Se", 0.7773, 0.3108, 0.1473], ["W", 0.2763, 0.9752, 0.0777], ["Se", 0.945, 0.6434, 0.0059], ["Se", 0.9428, 0.6429, 0.1463], ["W", 0.1111, 0.143, 0.0776], ["Se", 0.7781, 0.8114, 0.006], ["Se", 0.7772, 0.8093, 0.1468], ["W", 0.278, 0.4772, 0.0778], ["Se", 0.9468, 0.1449, 0.0071], ["Se", 0.9449, 0.143, 0.1485], ["W", 0.4448, 0.8097, 0.0769], ["Se", 0.112, 0.4768, 0.0071], ["Se", 0.1114, 0.4773, 0.1487], ["W", 0.4439, 0.3096, 0.0769], ["Se", 0.112, 0.9776, 0.0063], ["Se", 0.1094, 0.9752, 0.148], ["W", 0.6102, 0.6428, 0.076], ["Se", 0.2773, 0.3103, 0.0068], ["Se", 0.278, 0.3096, 0.1481], ["W", 0.7789, 0.9782, 0.0771], ["Se", 0.443, 0.6424, 0.0063], ["Se", 0.446, 0.644, 0.1477], ["W", 0.6098, 0.1421, 0.0772], ["Se", 0.2772, 0.8096, 0.0067], ["Se", 0.2781, 0.8086, 0.1476], ["W", 0.7767, 0.4772, 0.0764], ["Se", 0.4417, 0.1409, 0.0074], ["Se", 0.4435, 0.1428, 0.1476], ["W", 0.9447, 0.8103, 0.0763], ["Se", 0.6095, 0.4751, 0.0056], ["Se", 0.6102, 0.4772, 0.1467], ["W", 0.9463, 0.3102, 0.078], ["Se", 0.6115, 0.977, 0.0062], ["Se", 0.6113, 0.9763, 0.1475], ["O", 0.6228, 0.0023, 0.7162], ["Nd", 0.2953, 0.1673, 0.3026], ["Nd", 0.657, 0.6778, 0.4826], ["Ti", 0.4141, 0.0767, 0.4381], ["O", 0.9696, 0.3651, 0.5961], ["Ti", 0.1044, 0.4447, 0.3695], ["O", 0.862, 0.0886, 0.8768], ["O", 0.3518, 0.928, 0.835], ["O", 0.2884, 0.9635, 0.2774], ["O", 0.3418, 0.9372, 0.4902], ["Ti", 0.5749, 0.3722, 0.4473], ["O", 0.8075, 0.4745, 0.858], ["O", 0.1282, 0.0243, 0.4737], ["O", 0.7288, 0.0621, 0.39], ["O", 0.1531, 0.1908, 0.8776], ["O", 0.114, 0.8139, 0.4052], ["O", 0.262, 0.6987, 0.5555], ["O", 0.9961, 0.56, 0.7616], ["Ti", 0.4712, 0.1113, 0.8366], ["O", 0.5355, 0.3945, 0.6026], ["O", 0.6751, 0.4367, 0.374], ["O", 0.6106, 0.2063, 0.5653], ["Ti", 0.9196, 0.6084, 0.297], ["O", 0.9963, 0.6237, 0.5288], ["Ti", 0.9281, 0.1026, 0.3224], ["O", 0.1571, 0.0403, 0.7067], ["Nd", 0.8111, 0.4326, 0.57], ["O", 0.7653, 0.5082, 0.2581], ["O", 0.5965, 0.2158, 0.4315], ["Nd", 0.2467, 0.2678, 0.4637], ["O", 0.2998, 0.906, 0.7238], ["Ti", 0.4144, 0.7955, 0.4966], ["Nd", 0.5728, 0.4218, 0.8455], ["O", 0.8881, 0.7188, 0.3419], ["O", 0.5831, 0.9359, 0.4793], ["O", 0.8004, 0.9229, 0.2875], ["Nd", 0.1602, 0.5431, 0.8255], ["O", 0.3263, 0.1486, 0.3943], ["O", 0.8057, 0.1514, 0.276], ["O", 0.2679, 0.3999, 0.6666], ["O", 0.6014, 0.629, 0.8834], ["Ti", 0.023, 0.2059, 0.8401], ["O", 0.9237, 0.7789, 0.8496], ["O", 0.3331, 0.5926, 0.7596], ["O", 0.7401, 0.2635, 0.6826], ["O", 0.9766, 0.0306, 0.7907], ["Nd", 0.1205, 0.2057, 0.5955], ["O", 0.0355, 0.2237, 0.5044], ["O", 0.8323, 0.8754, 0.6826], ["Nd", 0.1073, 0.4694, 0.5188], ["O", 0.4422, 0.3984, 0.7641], ["O", 0.2269, 0.4028, 0.3988], ["Nd", 0.2638, 0.7812, 0.347], ["O", 0.1105, 0.5549, 0.4259], ["Nd", 0.7857, 0.8607, 0.8596], ["O", 0.4736, 0.6844, 0.5234], ["O", 0.138, 0.3368, 0.7776], ["Nd", 0.8095, 0.142, 0.4872], ["O", 0.56, 0.2536, 0.2871], ["O", 0.3591, 0.9354, 0.6089], ["O", 0.6369, 0.6339, 0.3087], ["O", 0.7626, 0.0129, 0.579], ["O", 0.3848, 0.7337, 0.4251], ["Ti", 0.6931, 0.1654, 0.7519], ["O", 0.5666, 0.2282, 0.8939], ["Ti", 0.8158, 0.8926, 0.6026], ["O", 0.9601, 0.2637, 0.3611], ["O", 0.6531, 0.7822, 0.3976], ["Ti", 0.0245, 0.906, 0.4217], ["Ti", 0.566, 0.9029, 0.3926], ["O", 0.2666, 0.1097, 0.5907], ["O", 0.9574, 0.7636, 0.7409], ["O", 0.0923, 0.7004, 0.851], ["Nd", 0.4271, 0.582, 0.3551], ["Nd", 0.6066, 0.3881, 0.6991], ["Nd", 0.7403, 0.254, 0.3492], ["O", 0.6062, 0.6036, 0.685], ["O", 0.4562, 0.1614, 0.6622], ["O", 0.4341, 0.2411, 0.4971], ["Nd", 0.9848, 0.3683, 0.6928], ["O", 0.4309, 0.3953, 0.3032], ["Ti", 0.3061, 0.4267, 0.7413], ["Ti", 0.7336, 0.7128, 0.7309], ["O", 0.0251, 0.3532, 0.8756], ["Ti", 0.0078, 0.6691, 0.6897], ["O", 0.1188, 0.8135, 0.6395], ["Ti", 0.6132, 0.4597, 0.3057], ["O", 0.4897, 0.4715, 0.4347], ["O", 0.9347, 0.9744, 0.3768], ["O", 0.8627, 0.246, 0.7809], ["O", 0.3338, 0.1493, 0.8277], ["O", 0.224, 0.565, 0.3197], ["O", 0.5909, 0.2495, 0.7783], ["Ti", 0.9011, 0.6212, 0.8128], ["Ti", 0.4584, 0.2226, 0.5789], ["Nd", 0.46, 0.8333, 0.7717], ["O", 0.4501, 0.9848, 0.3837], ["O", 0.0859, 0.1523, 0.2923], ["Nd", 0.1625, 0.9328, 0.8008], ["Ti", 0.9886, 0.0231, 0.7155], ["Nd", 0.5946, 0.038, 0.6256], ["O", 0.2787, 0.4003, 0.5469], ["O", 0.6152, 0.0612, 0.8226], ["O", 0.8714, 0.3625, 0.4813], ["Ti", 0.2759, 0.7486, 0.6299], ["O", 0.4876, 0.8119, 0.3276], ["O", 0.1336, 0.6056, 0.67], ["Nd", 0.4506, 0.5666, 0.6076], ["Nd", 0.9233, 0.5856, 0.4372], ["O", 0.3769, 0.7039, 0.8619], ["Nd", 0.1315, 0.8671, 0.5421], ["O", 0.431, 0.7577, 0.6514], ["O", 0.7033, 0.7265, 0.5765], ["O", 0.7066, 0.4936, 0.4911], ["O", 0.9842, 0.9579, 0.5801], ["O", 0.8922, 0.7763, 0.4639], ["O", 0.7273, 0.5648, 0.7743], ["O", 0.851, 0.5461, 0.6593], ["Ti", 0.774, 0.8017, 0.3382], ["Nd", 0.784, 0.2507, 0.8757], ["O", 0.0917, 0.7155, 0.2669], ["O", 0.9347, 0.4888, 0.3419], ["Ti", 0.2857, 0.0064, 0.6664], ["O", 0.9914, 0.1606, 0.679], ["O", 0.6655, 0.788, 0.7777], ["H", 0.1438, 0.8115, 0.2558], ["H", 0.5832, 0.2456, 0.2487], ["H", 0.7428, 0.0682, 0.2573], ["H", 0.3651, 0.9794, 0.2546], ["H", 0.521, 0.638, 0.8807], ["H", 0.087, 0.729, 0.8887], ["H", 0.3727, 0.77, 0.8861], ["H", 0.2285, 0.1846, 0.8588]]}, "definitions": "The barrier for holes is the channel's valence edge less the insulator's, and that for electrons is the insulator's conduction edge less the channel's. By our own rule, the glass's valence edge passes over one filled level for every 20 anions, which in oxides usually puts it 0.2 to 0.7 eV under the highest, and with nitrogen can put it further. Its conduction edge passes over up to as many empty levels that are spread over fewer than ten atoms.", "run_times": ["r²SCAN and HSE06 on the channel in our DFT code, 2 runs (3 to 12 atoms): 24 to 45 s each on 16 vCPUs (AMD EPYC, Intel Xeon).", "melt, quench and vibrations of the glass with PET-MAD, 6 runs (99 atoms): 1,005 to 1,833 s each on 4 vCPUs (AMD EPYC, Intel Xeon).", "r²SCAN relaxation of the glass in our DFT code, 6 runs (99 atoms): 163 to 929 s each on 16 vCPUs (AMD EPYC, Intel Xeon).", "levels of the glass in our DFT code, once with HSE06 and twice with dielectric-dependent PBE0, 6 runs (99 atoms): 254 to 757 s each on 16 vCPUs (AMD EPYC, Intel Xeon).", "melt and quench of the film with PET-MAD, 16 runs (133 atoms): 672 to 4,160 s each on 4 vCPUs (AMD EPYC, Intel Xeon).", "relaxation of the sheet on the film with PET-MAD and D3, 16 runs (169 atoms): 341 to 634 s each on 4 vCPUs (AMD EPYC, Intel Xeon).", "r²SCAN+rVV10 relaxation of the stack in our DFT code, 16 runs (169 atoms): 128 to 305 s each on 16 vCPUs (AMD EPYC, Intel Xeon)."]}